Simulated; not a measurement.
{"formula": "C8H22I6N2Pb", "space_group": "P2_1/c", "property": "effective masses", "method": {"name": "r²SCAN+rVV10 without spin–orbit coupling or phonons, as the bare bands' conductivity masses, averaged over each edge's carriers at 300 K", "program": "The DFT code and BoltzTraP2 26.3.1", "known_error": "Without spin–orbit coupling, masses in compounds of Tl, Pb, Bi, Po or At can be far off, and in our tests on two lead chalcogenides were about four times the measured ones or more."}, "notes": ["The layers lie in the bc plane.", "A carrier's mass is the harmonic mean over directions.", "The distance to the next band is the least at one k-point, among the states within 0.1 eV of the edge.", "Spin–orbit coupling on its heavy atoms can change the masses markedly.", "Values are capped at 50 mₑ. A heavier mass is only rough, and the interpolation's noise can make it far too light.", "Coordinates of k are in the reciprocal axes of the conventional cell.", "The remaining notes are on the crystal's structure and ground state.", "Without spin–orbit coupling, the gap in r²SCAN+rVV10 of a halide of Tl or Pb is typically about 10% too narrow.", "With spin–orbit coupling a gap in r²SCAN+rVV10 is usually too narrow, so it needn't be nearer the real one than the gap without."], "caution": "Some of these results are doubtful; see the notes after them.", "values": {"electron_mass_mₑ": 0.47, "electron_masses_by_direction_mₑ": {"along b": 0.31, "along c": 0.32, "normal to the bc plane": "over 50"}, "electron_mass_within_layers_mₑ": 0.32, "electron_density_of_states_mass_mₑ": 0.79, "effective_density_of_conduction_states_at_300_K_per_cm3": 1.8e+19, "conduction_bottom_at": "zone-boundary point k = (0.5, 0, 0)", "distance_to_the_next_conduction_band_eV": 0.32, "hole_mass_mₑ": 0.74, "hole_masses_by_direction_mₑ": {"along c": 0.47, "along b": 0.52, "normal to the bc plane": 35}, "hole_mass_within_layers_mₑ": 0.49, "hole_density_of_states_mass_mₑ": 1.0, "effective_density_of_valence_states_at_300_K_per_cm3": 2.6e+19, "valence_top_at": "zone-boundary point k = (0.5, 0, 0)", "distance_to_the_next_valence_band_eV": 0.31}, "structure": {"cell": {"a": 15.336, "b": 8.115, "c": 9.062, "beta": 92.04}, "sites": [["N", "4e", 0.1743, 0.0124, 0.4208], ["H", "4e", 0.126, 0.5421, 0.98], ["H", "4e", 0.1564, 0.0114, 0.3102], ["H", "4e", 0.1785, 0.1348, 0.4529], ["H", "4e", 0.2493, 0.6309, 0.1762], ["H", "4e", 0.2505, 0.7007, 0.9132], ["H", "4e", 0.2856, 0.0707, 0.6421], ["H", "4e", 0.3054, 0.514, 0.8723], ["H", "4e", 0.3854, 0.6877, 0.3558], ["H", "4e", 0.3944, 0.7401, 0.0902], ["H", "4e", 0.4035, 0.0266, 0.8303], ["H", "4e", 0.4269, 0.5349, 0.0569], ["Pb", "2a", 0, 0, 0], ["C", "4e", 0.2599, 0.5723, 0.9462], ["C", "4e", 0.2912, 0.5578, 0.1062], ["C", "4e", 0.3864, 0.6123, 0.1259], ["C", "4e", 0.4151, 0.5958, 0.2863], ["I", "4e", 0.039, 0.6777, 0.193], ["I", "4e", 0.2062, 0.0672, 0.0323], ["I", "4e", 0.4459, 0.1302, 0.1754]], "relaxed_in": "r²SCAN+rVV10", "starting_structure": "a measured one from the Crystallography Open Database"}, "ground_state": {"method": "r²SCAN+rVV10", "program": "dft", "energy_above_hull_meV_per_atom": 59, "magnetic_order": "none"}, "notes_on_the_results": {"notes": ["Electrons, whose edge lies at the zone-boundary point k = (0.5, 0, 0): 0.31 mₑ along b, 0.32 along c and 78 normal to the bc plane, with a harmonic mean of 0.47. Within the layers the mass runs from 0.31 mₑ along b to 0.32 along c, with a harmonic mean of 0.32. Their density-of-states mass, with all bands and valleys, is 0.79 mₑ. At the edge's own wavevector, the next band lies 0.35 eV higher. Among the states within 0.1 eV of the edge, that vertical distance falls to about 0.32 eV.", "With spin–orbit coupling the conduction bottom is at Γ, so the electrons' masses may differ from these.", "The remaining notes are on the crystal's structure and ground state.", "The ground state's band edges weren't searched for again with spin–orbit coupling, so its gap with that may be too wide."]}, "run_times": {"this_property": ["r²SCAN+rVV10 single point with band energies, 6 runs (78 atoms, 8 k-points): from 16 s (bands at 18 k-points) to 2.1 min (bands at 320 k-points) on 16 vCPUs, summing to 8.5 min.", "BoltzTraP2, band interpolation and Boltzmann transport (78 atoms, 4 bands, 634 irreducible k-points): 6 s on 4 vCPUs (Intel Xeon).", "Together these used 2.3 vCPU-hours."]}}